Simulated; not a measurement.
{"formula": "K2LiUTe4", "space_group": "P2/m", "property": "relaxed structure and formation energy", "method": {"name": "r²SCAN+rVV10", "program": "dft", "known_error": "On compounds of Pa to Cm in our tests, with or without rVV10, it missed over 50 measured formation enthalpies by 0.07 to 0.08 eV per atom and 147 volumes by 2.2% on average. Its competing phases and elements may have used any of our builds. Put on one zero, their energies agreed within 0.13 meV per atom in nine of ten, but about one magnetic run in fifty ended in another state."}, "notes": ["A learned potential took the relaxation's first steps, and DFT finished it. No distortion of lower symmetry was looked for, except any that an order of spins or orbitals brings, so the crystal may be unstable against one.", "The values with spin–orbit coupling rest on a further run, with no atom moved and the spins started along c. All the others leave it out. With Pa to Cm we haven't tested the coupling's effect on the formation energy against measurement, and it can differ much between functionals and between programs.", "The hull is built from a list of measured and predicted phases of these elements, in the same method. Most of those were relaxed by a learned potential and then loosely by DFT, which in a few left the potential's cell as it was.", "In our tests the cohesive energies of Th to Cm missed by up to 1 eV per atom.", "A label such as K1 counts that element's sites, in the structure's order.", "The formation energy is relative to bcc K, bcc Li, α-U and trigonal Te.", "Our list of phases has no other structure of this formula, so none was compared.", "A partly filled 5f shell has several states in r²SCAN, and a calculation can end in one that is up to 0.1 eV per atom above the lowest, with another gap and another ranking of the magnetic orders.", "The moments on uranium are the spins alone, without the orbital moment, which opposes the spin and is usually as large or larger. The real moments on uranium, and their order, may be quite different, or they may vanish.", "Uranium has no stable isotope, so this crystal is radioactive.", "Its gap is called direct or indirect in the zone of the magnetic cell, which is twice as large as the crystal's primitive cell and folds its bands.", "r²SCAN+rVV10 can choose the wrong magnetic order, or give one to a crystal that really has none."], "caution": "Some of these results are doubtful; see the notes after them.", "values": {"formation_energy_eV_per_atom": -1.075, "energy_above_hull_meV_per_atom": 75, "cohesive_energy_eV_per_atom": 3.51, "band_gap_eV": 0.47, "gap_is_direct": false, "least_direct_gap_eV": 0.54, "density_g_per_cm3": 5.07, "volume_Å3_per_atom": 34.13, "magnetic_order": "antiferromagnetic", "kind_of_order_is_decided_in_this_method": true, "net_moment_μB_per_formula_unit": 0.0, "formation_energy_with_spin_orbit_eV_per_atom": -1.089, "band_gap_with_spin_orbit_eV": 0.43, "dimensions_of_bonding": 3, "is_polar": false, "nearest_neighbours_Å": {"U–Te": 2.92, "Li–Te": 3.02, "K–Te": 3.44}, "neighbours": {"K1": "6 Te (4 at 3.51 and 2 at 3.54 Å) [KTe₆ octahedron, angles 80 to 100°]", "K2": "6 Te (2 at 3.44 and 4 at 3.48 Å) [KTe₆ octahedron, angles 77 to 103°]", "Li": "6 Te (2 at 3.02 and 4 at 3.09 Å) [LiTe₆ octahedron, angles 85 to 95°]", "U": "6 Te (2 at 2.92 and 4 at 3.05 Å) [UTe₆ octahedron, angles 84 to 96°]", "Te1": "1 U at 2.92 Å, 2 Li at 3.09 Å and 3 K (2 at 3.48 and 1 at 3.54 Å)", "Te2": "1 Li at 3.02 Å, 2 U at 3.05 Å and 3 K (1 at 3.44 and 2 at 3.51 Å)"}, "lowest_mixture_of_other_formulas": [{"formula": "K2Li2UTe4", "space_group": "C2/m", "share_of_atoms": 0.562, "formation_energy_eV_per_atom": -1.217, "structure_is_from": "Alexandria"}, {"formula": "K2UTe3", "space_group": "C2/m", "share_of_atoms": 0.208, "formation_energy_eV_per_atom": -1.228, "structure_is_from": "the Materials Project"}, {"formula": "KU2Te6", "space_group": "Immm", "share_of_atoms": 0.125, "formation_energy_eV_per_atom": -0.963, "structure_is_by_analogy": true}, {"formula": "K2Te3", "space_group": "Pnma", "share_of_atoms": 0.104, "formation_energy_eV_per_atom": -0.858, "structure_is_from": "the Materials Project"}], "energy_above_that_mixture_meV_per_atom": 75}, "structure": {"cell": {"a": 7.548, "b": 4.536, "c": 8.373, "beta": 107.77}, "sites": [["K", "1a", 0, 0, 0], ["K", "1e", 0.5, 0.5, 0], ["Li", "1f", 0, 0.5, 0.5], ["U", "1g", 0.5, 0, 0.5], ["Te", "2m", 0.2469, 0, 0.7028], ["Te", "2n", 0.2684, 0.5, 0.2956]], "relaxed_in": "r²SCAN+rVV10", "before_relaxation": {"source": "a calculated one from the Alexandria database", "space_group": "P2/m", "cell": {"a": 7.65, "b": 4.537, "c": 8.49, "beta": 107.55}, "sites": [["K", "1a", 0, 0, 0], ["K", "1e", 0.5, 0.5, 0], ["Li", "1f", 0, 0.5, 0.5], ["U", "1g", 0.5, 0, 0.5], ["Te", "2m", 0.2464, 0, 0.6981], ["Te", "2n", 0.2719, 0.5, 0.2983]]}}, "notes_on_the_results": {"notes": ["Through its 6 Te, Li shares edges with 2 Li and 4 U. Through its 6 Te, U shares edges with 4 Li and 2 U. That count leaves out K.", "Spin–orbit coupling changes the gap by at most a third, and on average narrows the direct gaps by under a third of the least one, so the bands are taken not to be inverted by it.", "In r²SCAN+rVV10, a gap as narrow as this crystal's is often half the real one, or less."]}, "run_times": {"relaxation_and_ground_state": ["The learned potential PET-OMat, first guess at the structure, which DFT may not use (8 atoms): 17 s on 4 vCPUs (Intel Xeon).", "r²SCAN+rVV10 single point, 2 runs (8 atoms, spin-polarised): 97 s (72 k-points, light settings) and 1.9 min (36 k-points) on 4 vCPUs (Intel Xeon).", "r²SCAN+rVV10 relaxation (8 atoms, 72 k-points, spin-polarised, 6 steps): 2.5 min on 16 vCPUs (Intel Xeon).", "r²SCAN+rVV10 single point, 10 runs (spin-polarised): from 9 s (16 atoms, 40 k-points, light settings) to 35 s (8 atoms, 192 k-points) on 16 vCPUs, summing to 3.0 min.", "r²SCAN+rVV10 single point, 4 runs (8 atoms, light settings): from 27 s (72 k-points) to 36 s (80 k-points, spin-polarised) on 4 vCPUs (Intel Xeon), summing to 2.2 min.", "r²SCAN+rVV10 single point with band energies, 4 runs (16 atoms, spin-polarised): from 19 s (24 k-points, bands at 14 k-points) to 71 s (72 k-points, bands at 65 k-points) on 16 vCPUs, summing to 3.0 min.", "r²SCAN+rVV10+SOC single point with band energies, 2 runs (16 atoms, 24 k-points): 94 s (bands at 14 k-points) and 1.8 min (with a search for the band edges over many further k-points) on 16 vCPUs (Intel Xeon).", "Together these used 3.6 vCPU-hours."]}}